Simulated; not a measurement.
{"formula": "BaPt2In5", "space_group": "Immm", "property": "optical response and colour of a metal", "method": {"name": "r²SCAN", "program": "dft", "known_error": "In our tests on 21 metals, its reflectance near 633 nm missed the measured one by 4 percentage points in the median, but by 19 to 28 in copper, TiN and AuAl₂, and in an earlier test by 38 in VN."}, "notes": ["The spectrum is that of independent particles, without local fields or spin–orbit coupling. The free electrons' damping isn't calculated, but taken as 0.1 eV. The transitions between bands are smeared by 0.1 eV, and their lifetimes, which would smooth peaks and dips, are left out.", "A reflectance is a flat surface's at normal incidence, and the colour is that of its mirror reflection in daylight. They and ε are means over polarisations. The film is free-standing and has that mean ε, and the sunlight is AM1.5G. The sphere is far smaller than the wavelength, and a value for a range is a mean over photon energy.", "The lowest plasmon is taken as the first energy at which ε₁ rises through zero with an ε₂ under 2, or under 5 if that zero is sharp. The strongest peak of energy loss can lie far higher. Over 8 eV ε₁ often grazes zero, so the plasmon can be many eV wide, and another zero could have counted. Its energy hasn't been tested against measurement."], "structure": {"cell": {"a": 4.461, "b": 7.974, "c": 11.002}, "sites": [["Ba", "2a", 0, 0, 0], ["Pt", "4j", 0.5, 0, 0.2623], ["In", "2d", 0.5, 0, 0.5], ["In", "8l", 0, 0.1946, 0.3445]], "relaxed_in": "r²SCAN", "starting_structure": "a calculated one from the Alexandria database"}, "values": {"unscreened_plasma_energy_of_free_electrons_eV": 4.53, "least_unscreened_plasma_energy_over_polarisations_eV": 3.93, "polarisation_of_plasmon_and_onset": "along a", "lowest_plasmon_eV": 11.59, "interband_onset_eV": null, "reflectance_percent": {"450 nm": 57, "550 nm": 63, "633 nm": 66, "650 nm": 67}, "permittivity_at_633_nm": {"ε1": -11, "ε2": 20}, "interband_ε2": {"0.5 eV": 25, "0.75 eV": 35, "1 eV": 38, "1.25 eV": 38, "1.5 eV": 42, "2 eV": 19, "3 eV": 9.8, "5 eV": 5.0}, "plasmonic_quality_−ε1/ε2_at_633_nm": 0.55, "colour_CIELAB": {"L*": 83, "a*": 0, "b*": 5, "C*": 5}, "sunlight_absorbed_by_an_opaque_piece_percent": 37, "daylight_through_a_10_nm_film_percent": 25, "width_of_hyperbolic_range_eV": 0.0, "absorption_of_a_small_sphere_in_water_um2_per_um3": {"400 to 700 nm": 19, "700 to 1350 nm": 3.7}, "mean_interband_ε2_from_800_to_2500_nm": 36}, "ground_state": {"method": "r²SCAN", "program": "dft", "energy_above_hull_meV_per_atom": 0, "magnetic_order": "none"}, "notes_on_the_results": {"notes": ["The free electrons' plasma energy is 4.53 eV (5.1 along a, 3.9 along b and 4.5 along c). The plasmon is given for light polarised along a, where the crystal conducts best. That polarisation's ε₁ first rises through zero at 1.00 eV, but with an ε₂ of 27 that is too damped to count as a plasmon. The lowest zero that is sharp, or has little loss, is the plasmon at 11.59 eV.", "Up to 8 eV, the mean ε₂ of the transitions between bands has a local peak of 43 at 1.4 eV. For light polarised along a, the ε₂ of the transitions between bands is already over 1 at 0.3 eV, the lowest energy that is looked at, so no onset is given. A clear window, in which it stays under 1 just above the plasmon, is looked for only where the plasmon lies under 5 eV.", "At 633 nm, depending on the polarisation, it reflects 67% along a, 63% along b and 69% along c, a contrast of 7 points by the unrounded values.", "The absorption of a small sphere of it in water has no strong, clear peak between 0.5 and 5 eV, but rises to 105 μm² per μm³ by 5 eV. The sphere's plasmon needs ε₁ near −3.5 and a small ε₂.", "From 0.53 eV to 1.00 eV, ε₁ is negative for one polarisation and positive for another, and that is the widest of several such stretches. But to count as hyperbolic it has to be larger in size than ε₂ in both, and no such range is 0.05 eV wide. Within that stretch it comes nearest at 0.66 eV, where ε is −26 + 38i along a, 18 + 46i along b and −6.3 + 31i along c."]}, "run_times": {"this_property": ["r²SCAN single point with independent-particle optics (8 atoms, 288 k-points, 70 empty bands): 59 min on 4 vCPUs (Intel Xeon)."]}}